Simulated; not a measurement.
{"formula": "Ti2MnIr", "space_group": "P4/mmm", "property": "electric field gradients and quadrupole couplings", "method": {"name": "r²SCAN", "program": "dft", "known_error": "These runs use's own PAW data, which differ from the ground state's."}, "notes": ["The gradients are for atoms at rest. Vzz is the tensor's principal value of largest size. A coupling is the size of eQVzz/h, for the isotope's tabulated quadrupole moment Q (Stone, IAEA, INDC(NDS)-0833, 2021).", "Spin–orbit coupling is left out, which can move the gradients at and beside Ir. In our tests it moved some heavy elements' by next to nothing, and Bi's in Bi₂Se₃ by over half."], "caution": "Some of these results are doubtful; see the notes after them.", "values": {"sites": {"Ti": {"Vzz_1e21_V_per_m2": 0.15, "asymmetry": 0.35, "isotope": "49Ti", "quadrupole_coupling_size_MHz": 0.893, "highest_NQR_line_MHz": 0.189}, "Mn": {"Vzz_1e21_V_per_m2": -3.9, "asymmetry": 0.0, "isotope": "55Mn", "quadrupole_coupling_size_MHz": 31.1, "highest_NQR_line_MHz": 9.34}, "Ir": {"Vzz_1e21_V_per_m2": 23.7, "asymmetry": 0.0, "Vzz_axis": "along c", "isotope": "191Ir", "quadrupole_coupling_size_MHz": 468, "highest_NQR_line_MHz": 234}}}, "structure": {"cell": {"a": 4.291, "c": 3.031}, "sites": [["Ti", "2e", 0, 0.5, 0.5], ["Mn", "1a", 0, 0, 0], ["Ir", "1c", 0.5, 0.5, 0]], "relaxed_in": "r²SCAN", "starting_structure": "a calculated one from the Open Quantum Materials Database"}, "ground_state": {"method": "r²SCAN", "program": "dft", "energy_above_hull_meV_per_atom": 37, "magnetic_order": "none"}, "notes_on_the_results": {"notes": ["By Löwdin's projections in the DFT code, Ir's d orbitals hold 7.96 electrons, and dxy + dx²−y² − (dxz + dyz)/2 − dz² is +0.05, with z along the axis of Vzz. These counts move charge from anions to cations, so they compare only between sites with like neighbours, and to about 0.03 electron. A positive imbalance makes Vzz more positive, but uneven p orbitals, which aren't counted, often outweigh it.", "The gradient at Ir is less sure than the known error says.", "At Ti and Mn, a coarser mesh of k-points may change the gradient by up to a quarter, or by 0.04 × 10²¹ V/m² where it is small.", "The remaining notes are on the crystal's structure and ground state.", "The crystal lies 37 meV per atom above another structure of this formula, one from the Materials Project in space group Fm-3m."]}, "run_times": {"this_property": ["r²SCAN single point with electric field gradients (4 atoms, 17,576 k-points): 31 s on 4 vCPUs (AMD EPYC).", "r²SCAN single point with electric field gradients on a coarser k-mesh as a check (4 atoms, 7,056 k-points): 34 s on 4 vCPUs (Intel Xeon).", "r²SCAN single point (4 atoms, 3,630 k-points): 12 s on 4 vCPUs (AMD EPYC).", "Together these used 5.1 vCPU-minutes."]}}